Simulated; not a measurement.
{"property": "core-level binding energies and their shifts (XPS)", "surface": "bare W(110)", "species": "BuPO3H2 (butylphosphonic acid), after a reaction on the surface. It is split into C4H10O2P (bonded to the surface's W) and OH (bonded to the surface's W). Within the adsorbate 1 P–O bond opened.", "structure_from": "r²SCAN+rVV10 in our DFT code relaxed it, after a search with a learned potential. That search was for the whole adsorbate and met this product on the way, so other products may lie lower, and the barrier to it wasn't calculated. In that functional it lies at -3.77 eV from the clean slab and the free adsorbate.", "series": ["Core levels of the products of the adsorption of butyl compounds, BuX, on bare W(110), changing the head group X", "Core levels of the products of the adsorption of BuPO3H2 on the close-packed faces of bare metals, changing the metal", "Core levels of the products of the adsorption of BuPO3H2 on the metals, nitrides and oxides that meet in selective deposition, changing the surface"], "slab": "The slab was cut from the bulk crystal, with 4 atomic layers. The lowest 2 are held at the bulk's places. Its pattern was then repeated in a wider cell. Here its cell has 84 W, 4 C, P, 3 O and 11 H in all, on 1.48 nm², which makes 0.67 of the added species per nm².", "definition": "A binding energy is the energy that takes one electron out of that atom's core shell, with the other electrons relaxed and the nuclei held, as in the main line of an X-ray photoelectron spectrum (XPS). It counts from the Fermi level. For a shift from a gas, the clean face's work function is added. A shift is this line less the other, so that a positive one is a higher binding energy. Its initial-state part is the change in the depth of the shell's Kohn–Sham level without a hole, and its final-state part is the rest, which is negative where the hole is better screened. Satellites, multiplets and vibrations are left out.", "method": "Plane-wave PAW DFT in VASP 6.6.1, in r²SCAN, RPBE and PBEsol, all on that one structure, with a cutoff of 450 eV, real-space projectors, Gaussian smearing of 0.15 eV, a shifted 3×3 mesh, and the Coulomb kernel cut off across the vacuum. The PAW files are W_sv_GW, C, P_GW, O and H. Each energy is the difference of two self-consistent total energies, with and without the hole (ΔSCF). The hole is spherical and has no spin, and the rest of the core is frozen. The runs have no spin. The electron goes to the Fermi level. Our own classical correction, for a charge and its mirror image with the calculated dipole, takes out the repulsion of the hole's periodic images. Charges are Bader's, from critic2, and count the hole's own. They're only a rough guide to a shift, since a hole makes its atom's basin swell, and the border between two atoms of one element moves easily. So a species' gain of Bader electrons overstates what the hole draws from the slab, most of all where its atom is bonded to the surface. A bond here is a distance within about 0.4 Å of the sum of two covalent radii.", "scale": "The calculation gives only differences, so each functional is made to match one measured line of each element, which no shift depends on: P 2p3/2 at 137.04 eV in PH3 gas (our estimate from the 136.87 eV of Perry et al., 1974, on a later calibration); O 1s at 539.9 eV in H2O gas (as given by Ozaki et al., 2016); C 1s at 290.84 eV in CH4 gas (as given by Wang and Chong, 2025); W 4f7/2 at 31.4 eV from the Fermi level in tungsten (as given by the X-Ray Data Booklet).", "known_errors": "Our lab check was on faces of metals, clean and with atoms or small molecules. r²SCAN missed 19 measured shifts of the substrate's own top atoms by 0.07 eV on average, or 20% of their mean size (RPBE by 0.06 eV and PBEsol by 0.06 eV), and by 0.1 at most, and had the right sign in 15 of the 15 of 0.2 eV or more. It missed 34 binding energies by 0.20 eV on average, or 0.05% (RPBE by 0.26 eV and PBEsol by 0.27 eV), and by 0.7 at most. In a change of those from one species or surface to another it missed by 0.29 eV, or 23% of the changes' mean size. That met our own marks. It had no case like this one, with such a species on this sort of substrate, so these values' errors may be larger. On the molecules by which we chose the PAW files, r²SCAN's shifts differed on average from those of all-electron PySCF, whose whole core relaxes, by 0.25 eV for P (7%; 6 molecules; 0.10 eV in the final-state part alone), 0.03 eV for O (2%; 8 molecules; 0.05 eV in the final-state part alone), 0.05 eV for C (1%; 10 molecules; 0.03 eV in the final-state part alone) and 0.07 eV for W (1%; 4 molecules; 0.03 eV in the final-state part alone). In tests on Al, Cu or Ru, a line moved by 0.02 eV on average and 0.07 at most with the holes twice as far apart, at the same coverage (6 holes, in PBEsol); by 0.01 eV on average and 0.02 at most with a finer k-mesh (6 holes, in PBEsol); by 0.04 eV on average and 0.14 at most with a cutoff of 600 eV and exact projectors (6 holes, in r²SCAN). At the top of a tall species the holes' distance moved one by 0.11 eV. No thicker slab of a metal was tested. No shift of a surface species from a free molecule was checked against measurements, and such a one also has the error of the face's vacuum level. The lines are for this coverage, and include the field of the species in the other cells. In three PBEsol tests outside metals, a quarter of the coverage moved a line by 0.14 to 0.37 eV, or 14 to 27% of the species' change to the vacuum level. A line also depends on its structure: bonds 0.02 Å shorter moved one molecule's Hf 4f by 0.22 eV.", "substrate": {"about": "Its own lines are of a hole in a supercell of 64 atoms of the bulk crystal, at the slab's calculated lattice. The scales' crystals have lattices of their own, so even a pure metal's line can differ a little from the one that sets its scale.", "binding_energy_eV": {"W 4f7/2": {"r²SCAN": 31.39, "RPBE": 31.39, "PBEsol": 31.39}}, "clean_face's_work_function_eV": {"r²SCAN": 4.92, "RPBE": 4.68, "PBEsol": 4.92}, "work_function_with_the_species_in_r²SCAN_eV": 4.05}, "lines": [{"line": "P 2p3/2", "atom": "P1", "which_is": "P in C4H10O2P, bonded to 2 O and C, and to W of the surface", "atoms_like_it_with_itself": 1, "bond_lengths_ang": {"O": [1.58, 1.7], "C": [1.82], "surface W": [2.39]}, "height_over_the_clean_face's_outermost_heavy_atom_ang": 2.2, "binding_energy_eV": {"r²SCAN": 131.82, "RPBE": 131.75, "PBEsol": 131.74}, "shifts": [{"from": "free BuPO3H2's P bonded to 3 O and C", "eV": {"r²SCAN": -2.51, "RPBE": -2.55, "PBEsol": -2.37}, "initial-state_part_in_r²SCAN_eV": 0.72, "final-state_part_in_r²SCAN_eV": -3.23}], "in_r²SCAN": {"bader_charge_without_and_with_the_hole_e": [1.91, 1.19], "species'_gain_of_bader_electrons_with_the_hole": 0.84, "correction_for_the_hole's_images_already_included_eV": 0.0}}, {"line": "O 1s", "atom": "O2", "which_is": "O in OH, bonded to H, and to 2 W of the surface", "atoms_like_it_with_itself": 1, "bond_lengths_ang": {"H": [0.98], "surface W": [2.11, 2.12]}, "hydrogen_bonds": ["donated to O, 1.87 Å from the H"], "height_over_the_clean_face's_outermost_heavy_atom_ang": 1.6, "binding_energy_eV": {"r²SCAN": 531.38, "RPBE": 531.41, "PBEsol": 531.52}, "shifts": [{"from": "free BuPO3H2's O bonded to H and P", "eV": {"r²SCAN": -3.19, "RPBE": -3.21, "PBEsol": -3.01}, "initial-state_part_in_r²SCAN_eV": 0.68, "final-state_part_in_r²SCAN_eV": -3.87}], "in_r²SCAN": {"bader_charge_without_and_with_the_hole_e": [-1.28, -0.85], "species'_gain_of_bader_electrons_with_the_hole": 0.5, "correction_for_the_hole's_images_already_included_eV": 0.0}}, {"line": "C 1s", "atom": "C3", "which_is": "C in C4H10O2P, bonded to 2 H, C and P", "atoms_like_it_with_itself": 1, "bond_lengths_ang": {"H": [1.09, 1.1], "C": [1.53], "P": [1.82]}, "height_over_the_clean_face's_outermost_heavy_atom_ang": 3.8, "binding_energy_eV": {"r²SCAN": 284.8, "RPBE": 284.85, "PBEsol": 284.87}, "shifts": [{"from": "free BuPO3H2's C bonded to 2 H, C and P", "eV": {"r²SCAN": -1.13, "RPBE": -1.26, "PBEsol": -1.13}, "initial-state_part_in_r²SCAN_eV": 1.05, "final-state_part_in_r²SCAN_eV": -2.18}], "in_r²SCAN": {"bader_charge_without_and_with_the_hole_e": [-0.56, -1.31], "species'_gain_of_bader_electrons_with_the_hole": 0.57, "correction_for_the_hole's_images_already_included_eV": -0.07}}, {"line": "O 1s", "atom": "O4", "which_is": "O in C4H10O2P, bonded to P, and to W of the surface", "atoms_like_it_with_itself": 1, "bond_lengths_ang": {"P": [1.58], "surface W": [2.12]}, "hydrogen_bonds": ["accepted from O, 1.87 Å from the H"], "height_over_the_clean_face's_outermost_heavy_atom_ang": 2.2, "binding_energy_eV": {"r²SCAN": 530.93, "RPBE": 530.93, "PBEsol": 531.1}, "shifts": [{"from": "free BuPO3H2's O bonded to P", "eV": {"RPBE": -1.0, "PBEsol": -0.8}, "initial-state_part_in_r²SCAN_eV": 2.4, "final-state_part_in_r²SCAN_eV": -3.27}], "in_r²SCAN": {"bader_charge_without_and_with_the_hole_e": [-1.44, -0.89], "species'_gain_of_bader_electrons_with_the_hole": 0.65, "correction_for_the_hole's_images_already_included_eV": -0.01}}, {"line": "O 1s", "atom": "O5", "which_is": "O in C4H10O2P, bonded to H and P, and to W of the surface", "atoms_like_it_with_itself": 1, "bond_lengths_ang": {"H": [0.97], "P": [1.7], "surface W": [2.33]}, "height_over_the_clean_face's_outermost_heavy_atom_ang": 2.3, "binding_energy_eV": {"r²SCAN": 533.05, "RPBE": 532.97, "PBEsol": 533.06}, "shifts": [{"from": "free BuPO3H2's O bonded to H and P", "eV": {"r²SCAN": -1.52, "RPBE": -1.65, "PBEsol": -1.47}, "initial-state_part_in_r²SCAN_eV": 1.66, "final-state_part_in_r²SCAN_eV": -3.18}], "in_r²SCAN": {"bader_charge_without_and_with_the_hole_e": [-1.45, -0.95], "species'_gain_of_bader_electrons_with_the_hole": 0.6, "correction_for_the_hole's_images_already_included_eV": -0.01}}, {"line": "C 1s", "atom": "C6", "which_is": "C in C4H10O2P, bonded to 2 H and 2 C", "atoms_like_it_with_itself": 2, "bond_lengths_ang": {"H": [1.1, 1.11], "C": [1.52, 1.52]}, "height_over_the_clean_face's_outermost_heavy_atom_ang": 3.5, "binding_energy_eV": {"r²SCAN": 284.55, "RPBE": 284.57, "PBEsol": 284.53}, "shifts": [{"from": "free BuPO3H2's C bonded to 2 H and 2 C (the mean of 2 such atoms, at 290.74 eV in r²SCAN, which lie from 290.71 to 290.77)", "eV": {"r²SCAN": -1.28, "RPBE": -1.43, "PBEsol": -1.35}, "initial-state_part_in_r²SCAN_eV": 0.91, "final-state_part_in_r²SCAN_eV": -2.19}], "in_r²SCAN": {"bader_charge_without_and_with_the_hole_e": [0.04, -1.09], "species'_gain_of_bader_electrons_with_the_hole": 0.42, "range_of_the_like_atoms'_initial-state_shifts_from_this_one_eV": [0.0, 0.21], "correction_for_the_hole's_images_already_included_eV": -0.06}}, {"line": "C 1s", "atom": "C7", "which_is": "C in C4H10O2P, bonded to 3 H and C", "atoms_like_it_with_itself": 1, "bond_lengths_ang": {"H": [1.09, 1.09, 1.09], "C": [1.52]}, "height_over_the_clean_face's_outermost_heavy_atom_ang": 3.8, "binding_energy_eV": {"r²SCAN": 284.61, "RPBE": 284.67, "PBEsol": 284.57}, "shifts": [{"from": "free BuPO3H2's C bonded to 3 H and C", "eV": {"r²SCAN": -1.1, "RPBE": -1.23, "PBEsol": -1.16}, "initial-state_part_in_r²SCAN_eV": 0.73, "final-state_part_in_r²SCAN_eV": -1.83}], "in_r²SCAN": {"bader_charge_without_and_with_the_hole_e": [0.0, -1.13], "species'_gain_of_bader_electrons_with_the_hole": 0.34, "correction_for_the_hole's_images_already_included_eV": -0.1}}, {"line": "W 4f7/2", "atom": "W8", "which_is": "surface W bonded to 10 W, and to O of the species", "atoms_like_it_with_itself": 4, "bond_lengths_ang": {"W": "2.70 to 3.18", "species O": [2.33]}, "height_over_the_clean_face's_outermost_heavy_atom_ang": 0.1, "binding_energy_eV": {"r²SCAN": 31.37, "RPBE": 31.37, "PBEsol": 31.38}, "shifts": [{"from": "the substrate's own line", "eV": {"r²SCAN": -0.02, "RPBE": -0.03, "PBEsol": -0.02}, "initial-state_part_in_r²SCAN_eV": 0.16, "final-state_part_in_r²SCAN_eV": -0.18}], "in_r²SCAN": {"bader_charge_without_and_with_the_hole_e": [0.22, -0.36], "range_of_the_like_atoms'_initial-state_shifts_from_this_one_eV": [-0.08, 0.05], "correction_for_the_hole's_images_already_included_eV": 0.0}}, {"line": "W 4f7/2", "atom": "W9", "which_is": "surface W bonded to 10 W, and to P of the species", "atoms_like_it_with_itself": 1, "bond_lengths_ang": {"W": "2.71 to 3.23", "species P": [2.39]}, "height_over_the_clean_face's_outermost_heavy_atom_ang": 0.0, "binding_energy_eV": {"r²SCAN": 30.88, "RPBE": 30.91, "PBEsol": 30.91}, "shifts": [{"from": "the substrate's own line", "eV": {"r²SCAN": -0.51, "RPBE": -0.48, "PBEsol": -0.48}, "initial-state_part_in_r²SCAN_eV": -0.44, "final-state_part_in_r²SCAN_eV": -0.07}], "in_r²SCAN": {"bader_charge_without_and_with_the_hole_e": [0.1, -0.52], "correction_for_the_hole's_images_already_included_eV": 0.0}}], "agreement_of_the_functionals": {"shifts_whose_sign_they_agree_on": 8, "shifts_whose_sign_they_disagree_on": 0, "other_shifts_within_0.1_eV_of_zero_in_one_or_more": 1, "their_mean_span": "0.14 eV, or 10% of the shifts' mean size"}, "clean_face's_top_atoms'_binding_energies_in_r²SCAN_eV": ["W bonded to 10 W, 0.0 Å deep: 31.16", "W bonded to 14 W, 2.2 Å deep: 31.40"], "structure": {"about": "In Å, with z along the outward normal. The atoms with lines are numbered, and the rest of the species and the slab's nearest atoms follow.", "cell_ang": [[12.938, 0.0, 0.0], [-5.986, 11.47, 0.0], [0.0, 0.0, 22.0]], "atoms": ["P1 0.00 0.00 0.00", "O2 3.09 -2.04 -0.52", "C3 0.47 0.60 1.65", "O4 0.46 -1.51 0.01", "O5 -1.69 -0.10 0.19", "C6 2.66 1.91 1.34", "C7 4.14 1.97 1.67", "W8 -2.17 -0.14 -2.09", "W9 0.37 0.99 -2.15", "C 1.98 0.68 1.91", "H 4.30 1.99 2.75", "H 4.66 1.09 1.28", "H 4.62 2.85 1.24", "H 2.53 1.92 0.24", "H 2.16 2.82 1.69", "H 2.47 -0.22 1.52", "H 2.14 0.66 2.99", "H -0.01 -0.10 2.35", "H -0.01 1.58 1.79", "H -1.98 -0.89 0.67", "H 2.25 -2.07 -0.02", "W 3.14 -0.68 -2.14", "W 0.47 -1.83 -2.09", "W 3.25 -3.46 -2.08", "W 2.88 2.02 -2.14", "W -4.65 -1.24 -2.17", "W -1.00 1.77 -4.34", "W 1.72 0.11 -4.32", "W 0.17 3.69 -2.17", "W -3.50 0.68 -4.33", "W -0.79 -0.95 -4.31", "W -2.35 2.60 -2.19", "W -1.97 -2.90 -2.20", "W 1.52 2.85 -4.33", "W -3.30 -2.05 -4.33", "W -4.86 1.50 -2.17", "W -7.10 -2.34 -2.19", "W 5.38 3.13 -2.16"]}, "run_times": ["the ground state of a slab in VASP, in PBEsol and then RPBE and then r²SCAN (103 atoms): 8,934 s on 16 vCPUs (AMD EPYC).", "a core hole of a slab in VASP, in PBEsol and then RPBE and then r²SCAN, 9 runs (103 atoms): 8,205 to 15,350 s each on 16 vCPUs (AMD EPYC, Intel Xeon)."]}